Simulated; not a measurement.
{"formula": "ZnMnAlS4", "space_group": "Imma", "property": "Bader charges", "method": {"name": "r²SCAN, with Bader's analysis of the density", "program": "our DFT code", "known_error": "In our tests on over 100 crystals, our DFT code's and VASP's mean charges of an element differed by 0.01 e in the median, and by about 0.3 e at most, in perchlorates, where our DFT code's match a calculation with all the electrons."}, "notes": ["Sites are numbered by element in the order of the structure's list, and are given only where an element's atoms differ by 0.05 e or more.", "A Bader charge is not an oxidation state: in a salt it's usually smaller, and in an alloy it also counts how the atoms share the space.", "Our own script averages the atoms' charges, and gives any maximum of the density on a bond between two like atoms of a non-metal or metalloid to those atoms.", "Electrons between the atoms, as in an electride, count as an atom's unless the density has a maximum there.", "The remaining notes are on the crystal's structure and ground state.", "Without a U, r²SCAN can turn an insulating sulfide or selenide with moments into a metal, as r²SCAN did GaV₄S₈ in our tests, though most such metals had no gap in HSE06 either.", "r²SCAN can give a metal moments that are too large, or that the real one lacks, and can choose the wrong order."], "structure": {"cell": {"a": 7.153, "b": 7.178, "c": 9.914}, "sites": [["Zn", "4e", 0, 0.25, 0.626], ["Mn", "4c", 0.25, 0.25, 0.25], ["Al", "4a", 0, 0, 0], ["S", "8h", 0, 0.0151, 0.2407], ["S", "8i", 0.2291, 0.25, 0.0068]], "relaxed_in": "r²SCAN", "starting_structure": "a calculated one from the Alexandria database"}, "values": {"mean_charges_e": {"Zn": 0.98, "Mn": 1.36, "Al": 2.37, "S": -1.18}, "charges_of_unlike_sites_e": {"S1": -1.11, "S2": -1.24}, "mean_basin_volumes_Å3": {"Zn": 13.4, "Mn": 9.9, "Al": 4.6, "S": 24.8}}, "ground_state": {"method": "r²SCAN", "program": "our DFT code", "energy_above_hull_meV_per_atom": 23, "magnetic_order": "ferromagnetic"}, "run_times": {"this_property": ["Our DFT code, r²SCAN single point with Bader charges (14 atoms, 384 k-points, spin-polarised): 33 s on 16 vCPUs (AMD EPYC)."]}}